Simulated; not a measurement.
{"step": "Rh(C2H4)F5* → RhF5* + C2H4*", "face": "RhAl(110)", "about": "Part of a network of reactions for the thermal atomic layer deposition of RhAl on itself. The slab was cut from the crystal at rev-vdW-DF2's lattice (a = 2.990 Å), and is 6.4 Å thick, with its lowest 50% of atoms held and Al and Rh outermost. In rev-vdW-DF2 it had the lowest surface energy of 8 endings of 5 low-index faces that aren't polar, each in its smallest cell, at chemical potentials midway between those of the film's equilibria with its two neighbouring solids. In rev-vdW-DF2's tests of this slab with Cl, CO and an adatom, a finer k-mesh than the energies' moved an energy of adsorption by up to 0.04 eV (2.3%), a wider cell (where the site was the same) by 0.009 eV (0.5%), and more held layers by 0.06 eV (3.7%), where the percentages are of those energies' mean size.", "method": "Plane-wave PAW DFT in our DFT code. rev-vdW-DF2 made the structures and vibrations, from starts that learned potentials proposed, and r²SCAN+rVV10, optB88-vdW and RPBE are single points on those structures. optB88-vdW is close kin to rev-vdW-DF2, so their agreement shows little, and RPBE has no dispersion, so it binds large fragments too weakly. A star marks what is adsorbed. Each fragment is alone in its cell on a clean face, where a film that grows is crowded and rough. Energies are electronic, with no zero-point energy unless they say so. The slab is Al32Rh32, with its lowest 32 atoms held, in a cell of 1.01 nm² by 25 Å, with a dipole correction. Its k-mesh is 2×2 shifted for structures and 3×3 for energies, which are extrapolated from a Gaussian smearing of 0.2 eV. Each energy had a search for lower electronic states. rev-vdW-DF2's also tested for a magnet, and the other methods have spin only where it found one. Wavenumbers are with the slab held still, so by the reduced mass the stretch of a bond to one of its atoms is too low, by up to about half where that atom is much the lighter. Reactants and products are each at their lowest found, and apart, from runs that aren't among those timed here. Atoms count as bonded within 1.22 times the sum of their covalent radii plus 0.1 Å, and hollows of different stacking aren't told apart.", "search": "The learned potential PET-MAD began 64 scans, and refined the lowest. Another learned potential climbed from 32 copies of the lowest tops. DFT tried 4 of the lowest paths, and a lower one may exist. Moves between sites and conformers are taken to be faster than the step. One calculator jumped between all these structures, which is the likely cause of any warning on its trajectory's energy.", "known_errors": ["Against 15 barriers of small molecules on Ru, Rh, Ir and NiAl, derived from measurements (three are those of functionals that match molecular beams, one of them RPBE), the mean absolute error was 0.41 eV (46% of the mean size) in rev-vdW-DF2, 0.50 (55%) in r²SCAN+rVV10, 0.35 (39%) in optB88-vdW and 0.16 (18%) in RPBE. On average rev-vdW-DF2 put the 7 from the gas 0.56 eV (77%) too low, the 5 splittings on the surface 0.29 eV (31%) too low and the 3 recombinations 0.28 eV (22%) too high. In rev-vdW-DF2, 29 differences between them of over 0.2 eV (0.87 on average) were 58% off, and 86% had the right sign. So rev-vdW-DF2 missed our pass mark (0.2 eV and 25%, with differences under 50% off and 85% right in sign). RPBE met it. Trends between faces are barely tested. No measured case had a halogen, a precursor or a large ligand, or was on Mo or a silicide.", "In all 26 whole reactions that were checked against tabulated enthalpies (of metal halides, carbonyls and RuO₄), all four methods put the way from the gaseous precursor to the film too far uphill, by a mean 1.6 to 1.9 eV a molecule (47% to 57% of the mean size). Their spread doesn't show this error, and how it's shared among the steps is unknown.", "A random 162 steps were searched again on PET-MAD alone, about three times as hard and from another seed. In rev-vdW-DF2 its top was over 0.1 eV lower (about 14% of a typical barrier) in 24, and that much higher in 11. Only 10 of the lower ones were converged saddles that lead to the products, and those were at most 0.5 eV lower.", "As a test of the program alone, VASP made r²SCAN+rVV10 single points on the same structures for 1099 steps of smaller fragments without spin. Its barriers differed from our DFT code's by a mean 0.004 eV (0.6% of their mean size), and by at most 0.03."], "outcome": "On the lowest proposed path DFT couldn't converge this step's saddle, so the barrier is only an estimate, which may be too high or too low. The top is no stationary point: DFT relaxed it with its reacting coordinates held where PET-MAD's path was highest, and with springs on any other bond within the adsorbate that was about to part. Its distances from the slab were held too, as a first relaxation slid away from that point or was otherwise unsound. ", "reaction_energy_eV": {"rev-vdW-DF2": -1.16, "r²SCAN+rVV10": -1.39, "optB88-vdW": -1.14, "RPBE": -1.07, "range": "0.32 eV, 27% of their mean size (0.25 eV without RPBE)", "signs": "agree"}, "in_rev-vdW-DF2": {"apart": {"Rh(C2H4)F5*": "F to 1 Al (×3)", "RhF5*": "Rh to 1 Rh; F to 1 Al (×4)", "C2H4*": "C to 1 Rh (×2)"}, "at_the_top": {"bonds_to_the_slab_Å": {"Rh1–Rh(s)": [2.81], "Rh1–Al(s)": [3.06], "F9–Al(s)": [1.76], "F10–Al(s)": [1.73], "F12–Al(s)": [1.76]}, "own_bonds_Å": {"Rh1–C2": 2.46, "C2–C5": 1.37, "Rh1–F8": 1.89, "Rh1–F9": 2.27, "Rh1–F10": 2.28, "Rh1–F11": 1.89, "Rh1–F12": 2.27}, "bader_charge_e": -2.33, "bader_charges_e": {"Rh1": 1.19, "C2": -0.07, "C5": -0.15, "F8": -0.53, "F9": -0.84, "F10": -0.83, "F11": -0.52, "F12": -0.83}, "work_function_eV": {"clean": 5.05, "with_it": 6.04}, "d_band_centre_of_the_bonded_atoms_when_clean_eV": -1.61, "moment_of_the_cell_μB": 0.71, "largest_move_of_a_slab_atom_Å": 0.17, "wavenumbers_cm-1": "156i 17 45 48 57 60 85 100 136 145 153 180 190 197 211 231 238 257 395 468 473 514 562 585 786 849 880 926 1197 1234 1394 1493 2981 3019 3081 3123"}}, "notes": ["Past the top further bonds part, to give RhF4* + C2H4* + F*, so the path doesn't end at the equation's products, and any backward rate follows only from detailed balance."], "run_times": ["a search for a fragment's poses with the learned potential PET-MAD (76 atoms): 619 s on 16 vCPUs (Intel Xeon).", "a search for a step's saddles with the learned potential PET-MAD (76 atoms): 3,792 s on 16 vCPUs (Intel Xeon).", "rev-vdW-DF2 search for a saddle and its ends in our DFT code, with the learned potential PET-MAD choosing the steps (76 atoms): 10,390 s on 16 vCPUs (AMD EPYC).", "rev-vdW-DF2 relaxation of a slab in our DFT code (64 atoms): 21 s on 16 vCPUs (AMD EPYC).", "rev-vdW-DF2 single point on a slab in our DFT code, with a search for lower electronic states, 3 runs (64 to 76 atoms): 12 to 216 s each on 16 vCPUs (AMD EPYC).", "r²SCAN+rVV10 single point on a slab in our DFT code, with a search for lower electronic states, 2 runs (64 to 76 atoms): 72 to 503 s each on 16 vCPUs (AMD EPYC, Intel Xeon).", "optB88-vdW single point on a slab in our DFT code, with a search for lower electronic states, 2 runs (64 to 76 atoms): 21 to 157 s each on 16 vCPUs (AMD EPYC).", "RPBE single point on a slab in our DFT code, with a search for lower electronic states, 2 runs (64 to 76 atoms): 18 to 108 s each on 16 vCPUs (AMD EPYC).", "searches for saddles and their ends with a learned potential, and not DFT (76 atoms): 30 s on one shared H100.", "rev-vdW-DF2 relaxation of a held top in our DFT code, with the learned potential PET-MAD choosing the steps (76 atoms): 254 s on 16 vCPUs (Intel Xeon).", "rev-vdW-DF2 force constants of an adsorbate by finite differences in our DFT code, 2 runs (76 atoms): 718 to 1,052 s each on 16 vCPUs (AMD EPYC, Intel Xeon)."]}